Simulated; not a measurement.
{"formula": "VMn", "space_group": "Pm-3m", "property": "Bader charges", "method": {"name": "r²SCAN, with Bader's analysis of the density", "program": "our DFT code", "known_error": "In our tests on over 100 crystals, our DFT code's and VASP's mean charges of an element differed by 0.01 e in the median, and by about 0.3 e at most, in perchlorates, where our DFT code's match a calculation with all the electrons."}, "notes": ["A Bader charge is not an oxidation state: in a salt it's usually smaller, and in an alloy it also counts how the atoms share the space.", "Our own script averages the atoms' charges, and gives any maximum of the density on a bond between two like atoms of a non-metal or metalloid to those atoms.", "Electrons between the atoms, as in an electride, count as an atom's unless the density has a maximum there.", "The remaining notes are on the crystal's structure and ground state.", "r²SCAN can give a metal moments that are too large, or that the real one lacks, and can choose the wrong order.", "r²SCAN's large moments on V made several metals' volumes over 5% too large in our tests."], "caution": "The crystal's structure or ground state is in some doubt; see the notes after the results.", "structure": {"cell": {"a": 2.975}, "sites": [["V", "1a", 0, 0, 0], ["Mn", "1b", 0.5, 0.5, 0.5]], "relaxed_in": "r²SCAN", "starting_structure": "a measured one from the Crystallography Open Database"}, "values": {"mean_charges_e": {"V": 0.6, "Mn": -0.6}, "mean_basin_volumes_Å3": {"V": 11.5, "Mn": 14.8}}, "ground_state": {"method": "r²SCAN", "program": "our DFT code", "energy_above_hull_meV_per_atom": 0, "magnetic_order": "ferrimagnetic"}, "notes_on_the_results": {"notes": ["The remaining notes are on the crystal's structure and ground state.", "Its volume ends 8% larger than in the measured structure from which it began, which is beyond the usual error.", "Learned potentials relaxed some other structures of this formula and put them higher, and DFT didn't calculate them, so one may still be lower."]}, "run_times": {"this_property": ["Our DFT code, r²SCAN single point with Bader charges (2 atoms, 8,788 k-points, spin-polarised): 23 s on 4 vCPUs (Intel Xeon)."]}}